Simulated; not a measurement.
{"formula": "RuGe4P4", "space_group": "P1", "property": "large polarons", "method": {"name": "r²SCAN, by Fröhlich's model and Feynman's solution of it, from the band masses, the Born charges and the vibrations at Γ", "program": "dft", "known_error": "In our tests on six simple semiconductors and halides, the electrons' coupling lay within 20% of the value that follows from measurements in five (listed by Devreese, arXiv:cond-mat/0004497) and was half of it in CuCl (whose measured phonon we took from memory), and holes, edges of d or f bands and compounds of Pb, Bi or Po weren't tested."}, "notes": ["Masses are in electron masses, at the polar phonons' energy from each band edge, and α is the Fröhlich coupling. The model leaves out short-range forces, which can trap a carrier whatever its α.", "Here k is in the reciprocal vectors of the cell that is given.", "The remaining notes are on the crystal's structure and ground state.", "The gap in r²SCAN is typically 20 to 30% too narrow, by our tests."], "caution": "Some of these results are doubtful; see the notes after them.", "values": {"electron_frohlich_coupling": null, "electron_polaron_binding_meV": null, "electron_polaron_mass_m_e": null, "hole_frohlich_coupling": 0.27, "hole_polaron_binding_meV": 8.7, "hole_polaron_mass_m_e": 1.2, "mean_longitudinal_polar_phonon_meV": 32}, "structure": {"cell": {"a": 5.081, "b": 5.783, "c": 6.339, "alpha": 85.69, "beta": 68.44, "gamma": 70.76}, "sites": [["Ru", "1a", 0, 0, 0], ["Ge", "1a", 0.2368, 0.3325, 0.4289], ["Ge", "1a", 0.3567, 0.5804, 0.881], ["Ge", "1a", 0.6673, 0.7642, 0.224], ["Ge", "1a", 0.8401, 0.9642, 0.6855], ["P", "1a", 0.1535, 0.0059, 0.3098], ["P", "1a", 0.3295, 0.2116, 0.7631], ["P", "1a", 0.6307, 0.3915, 0.1179], ["P", "1a", 0.7639, 0.6296, 0.562]], "relaxed_in": "r²SCAN", "starting_structure": "a calculated one from the Alexandria database"}, "ground_state": {"method": "r²SCAN", "program": "dft", "energy_above_hull_meV_per_atom": 34, "magnetic_order": "none"}, "notes_on_the_results": {"notes": ["ε∞ is 15.17 and ε₀ is 18.4, and 1/ε∞ − 1/ε₀, as a mean over directions, is 0.0117. The longitudinal polar modes that screen most lie between 22 and 47 meV.", "Electrons, at the zone-boundary point k = (0.5, 0, 0.5): the conductivity mass is 0.25, and α uses ⟨√m⟩² = 0.28. Summed over the polar modes, α is 0.13, and with a mean phonon of 32 meV the length √(ħ/2mω) is 20.5 Å. The polaron is bound by 4.2 meV, and its mass is 0.26. With the band's anisotropy, the coupling is taken to add to the polaron's mass as α = 0.14 would in a round band. By direction and band, the masses run from about 0.16 to 0.79 or more, so one mass stands for them only roughly. None of these numbers for the electrons counts as a value, since in r²SCAN another valley at a point near k = (0.3, 0.01, 0.01), or a flat stretch of the band, lies within 0.05 eV of their edge, and the model leaves that out.", "Holes, at Γ: the conductivity mass is 1.1, and α uses ⟨√m⟩² = 1.3. Summed over the polar modes, α is 0.27, and with a mean phonon of 32 meV the length √(ħ/2mω) is 9.7 Å. The polaron is bound by 8.7 meV, and its mass is 1.2. With the band's anisotropy, the coupling is taken to add to the polaron's mass as α = 0.32 would in a round band. By direction and band, the masses run from about 0.57 to 2.7 or more, so one mass stands for them only roughly.", "With so narrow a calculated gap, ε∞ and a light band's mass can be far off, and the polarons' values with them."]}, "run_times": {"this_property": ["r²SCAN DFPT Γ-point phonons, permittivity and Born charges with their ground state (9 atoms, 150 k-points, further k-points of its own for the field's response): 73 s on 16 vCPUs (AMD EPYC).", "r²SCAN single point with band energies, 2 runs (9 atoms, 75 k-points, bands at 189 k-points): 14 to 20 s each on 16 vCPUs (Intel Xeon).", "r²SCAN single point with band energies, 5 runs (9 atoms, 75 k-points): from 19 s (bands at 15 k-points) to 27 s (bands at 22 k-points) on 4 vCPUs (Intel Xeon), summing to 1.9 min.", "Together these used 36 vCPU-minutes."]}}